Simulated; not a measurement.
{"formula": "Ag5In", "space_group": "C2/m", "property": "Bader charges", "method": {"name": "r²SCAN, with Bader's analysis of the density", "program": "our DFT code", "known_error": "In our tests on over 100 crystals, our DFT code's and VASP's mean charges of an element differed by 0.01 e in the median, and by about 0.3 e at most, in perchlorates, where our DFT code's match a calculation with all the electrons."}, "notes": ["A Bader charge is not an oxidation state: in a salt it's usually smaller, and in an alloy it also counts how the atoms share the space.", "Our own script averages the atoms' charges, and gives any maximum of the density on a bond between two like atoms of a non-metal or metalloid to those atoms.", "Electrons between the atoms, as in an electride, count as an atom's unless the density has a maximum there."], "values": {"mean_charges_e": {"Ag": -0.09, "In": 0.44}, "mean_basin_volumes_Å3": {"Ag": 18.0, "In": 18.1}}, "structure": {"cell": {"a": 5.077, "b": 8.842, "c": 5.091, "beta": 109.24}, "sites": [["Ag", "2a", 0, 0, 0], ["Ag", "4g", 0, 0.3322, 0], ["Ag", "4h", 0, 0.1665, 0.5], ["In", "2d", 0, 0.5, 0.5]], "relaxed_in": "r²SCAN", "starting_structure": "a calculated one from the Alexandria database"}, "ground_state": {"method": "r²SCAN", "program": "our DFT code", "energy_above_hull_meV_per_atom": 0, "magnetic_order": "none"}, "run_times": {"this_property": ["Our DFT code, r²SCAN single point with Bader charges (6 atoms, 768 k-points): 32 s on 16 vCPUs (AMD EPYC)."]}}